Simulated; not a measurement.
{"formula": "SiC", "space_group": "R3m", "property": "Raman spectrum", "method": {"name": "harmonic modes at Γ, from force constants, Born charges and Raman tensors by perturbation theory in r²SCAN, with Placzek's formula for a powder's areas at 532 nm and 300 K, off resonance", "program": "The DFT code, with our own scripts for the modes, their symmetries and their areas", "known_error": "In our tests on 40 insulators, half of 110 measured Raman lines were met within 1.4%, and nine in ten within 7%; the line of largest area was the one that is measured strongest in 8 of 10 crystals (whose spectra we took from memory), and no efficiency was set against a measured one."}, "notes": ["Strongest means of largest area. Widths aren't calculated, and a narrow line may stand taller.", "Only a few kinds of bond are examined in naming a mode's motion, so it may also stretch others.", "Stability away from Γ wasn't calculated.", "The remaining notes are on the crystal's structure and ground state.", "The gap in r²SCAN is typically 20 to 30% too narrow, by our tests."], "caution": "Some of these results are doubtful; see the notes after them.", "structure": {"cell": {"a": 3.079, "c": 143.503}, "sites": [["Si", "3a", 0, 0, 0], ["Si", "3a", 0, 0, 0.0351], ["Si", "3a", 0, 0, 0.0877], ["Si", "3a", 0, 0, 0.1404], ["Si", "3a", 0, 0, 0.193], ["Si", "3a", 0, 0, 0.2456], ["Si", "3a", 0, 0, 0.2983], ["Si", "3a", 0, 0, 0.3509], ["Si", "3a", 0, 0, 0.4035], ["Si", "3a", 0, 0, 0.4386], ["Si", "3a", 0, 0, 0.5088], ["Si", "3a", 0, 0, 0.5439], ["Si", "3a", 0, 0, 0.614], ["Si", "3a", 0, 0, 0.6491], ["Si", "3a", 0, 0, 0.7193], ["Si", "3a", 0, 0, 0.7895], ["Si", "3a", 0, 0, 0.8246], ["Si", "3a", 0, 0, 0.8947], ["Si", "3a", 0, 0, 0.9298], ["C", "3a", 0, 0, 0.0132], ["C", "3a", 0, 0, 0.0483], ["C", "3a", 0, 0, 0.1009], ["C", "3a", 0, 0, 0.1535], ["C", "3a", 0, 0, 0.2062], ["C", "3a", 0, 0, 0.2588], ["C", "3a", 0, 0, 0.3115], ["C", "3a", 0, 0, 0.3641], ["C", "3a", 0, 0, 0.4167], ["C", "3a", 0, 0, 0.4518], ["C", "3a", 0, 0, 0.5219], ["C", "3a", 0, 0, 0.557], ["C", "3a", 0, 0, 0.6272], ["C", "3a", 0, 0, 0.6623], ["C", "3a", 0, 0, 0.7325], ["C", "3a", 0, 0, 0.8026], ["C", "3a", 0, 0, 0.8377], ["C", "3a", 0, 0, 0.9079], ["C", "3a", 0, 0, 0.943]], "relaxed_in": "r²SCAN", "starting_structure": "a calculated one from the Materials Project"}, "values": {"lines_allowed_by_symmetry": 74, "strongest_line_cm-1": 790, "strongest_line_percent_of_area": 33, "strongest_line_efficiency_1e-9_per_cm_per_sr": 49, "total_efficiency_1e-9_per_cm_per_sr": 150, "lines": [{"frequency_cm-1": 51, "symmetry": "E", "area_percent_of_strongest": "<1", "kinetic_energy_and_motion": "Si 70%, C 30%"}, {"frequency_cm-1": 51, "symmetry": "E", "area_percent_of_strongest": "<1", "kinetic_energy_and_motion": "Si 70%, C 30%"}, {"frequency_cm-1": 93, "symmetry": "A1", "area_percent_of_strongest": "<1", "kinetic_energy_and_motion": "Si 70%, C 30%"}, {"frequency_cm-1": 93, "symmetry": "A1", "area_percent_of_strongest": "<1", "kinetic_energy_and_motion": "Si 70%, C 30%"}, {"frequency_cm-1": 99, "symmetry": "E", "area_percent_of_strongest": "<1", "kinetic_energy_and_motion": "Si 71%, C 29%"}, {"frequency_cm-1": 99, "symmetry": "E", "area_percent_of_strongest": "<1", "kinetic_energy_and_motion": "Si 71%, C 29%"}, {"frequency_cm-1": 141, "symmetry": "E", "area_percent_of_strongest": "<1", "kinetic_energy_and_motion": "Si 71%, C 29%"}, {"frequency_cm-1": 144, "symmetry": "E", "area_percent_of_strongest": 13, "kinetic_energy_and_motion": "Si 71%, C 29%"}, {"frequency_cm-1": 179, "symmetry": "E", "area_percent_of_strongest": "<1", "kinetic_energy_and_motion": "Si 72%, C 28%"}, {"frequency_cm-1": 180, "symmetry": "E", "area_percent_of_strongest": "<1", "kinetic_energy_and_motion": "Si 72%, C 28%"}, {"frequency_cm-1": 184, "symmetry": "A1", "area_percent_of_strongest": "<1", "kinetic_energy_and_motion": "Si 71%, C 29%"}, {"frequency_cm-1": 184, "symmetry": "A1", "area_percent_of_strongest": "<1", "kinetic_energy_and_motion": "Si 71%, C 29%"}, {"frequency_cm-1": 210, "symmetry": "E", "area_percent_of_strongest": "<1", "kinetic_energy_and_motion": "Si 73%, C 27%"}, {"frequency_cm-1": 211, "symmetry": "E", "area_percent_of_strongest": "<1", "kinetic_energy_and_motion": "Si 73%, C 27%"}, {"frequency_cm-1": 234, "symmetry": "E", "area_percent_of_strongest": "<1", "kinetic_energy_and_motion": "Si 74%, C 26%"}, {"frequency_cm-1": 236, "symmetry": "E", "area_percent_of_strongest": 2, "kinetic_energy_and_motion": "Si 74%, C 26%"}, {"frequency_cm-1": 253, "symmetry": "E", "area_percent_of_strongest": 1, "kinetic_energy_and_motion": "Si 74%, C 26%"}, {"frequency_cm-1": 254, "symmetry": "E", "area_percent_of_strongest": "<1", "kinetic_energy_and_motion": "Si 74%, C 26%"}, {"frequency_cm-1": 265, "symmetry": "E", "area_percent_of_strongest": "<1", "kinetic_energy_and_motion": "Si 75%, C 25%"}, {"frequency_cm-1": 265, "symmetry": "E", "area_percent_of_strongest": "<1", "kinetic_energy_and_motion": "Si 75%, C 25%"}, {"frequency_cm-1": 270, "symmetry": "A1", "area_percent_of_strongest": "<1", "kinetic_energy_and_motion": "Si 72%, C 28%"}, {"frequency_cm-1": 271, "symmetry": "E", "area_percent_of_strongest": "<1", "kinetic_energy_and_motion": "Si 75%, C 25%"}, {"frequency_cm-1": 271, "symmetry": "E", "area_percent_of_strongest": "<1", "kinetic_energy_and_motion": "Si 75%, C 25%"}, {"frequency_cm-1": 272, "symmetry": "A1", "area_percent_of_strongest": "<1", "kinetic_energy_and_motion": "Si 72%, C 28%"}, {"frequency_cm-1": 352, "symmetry": "A1", "area_percent_of_strongest": "<1", "kinetic_energy_and_motion": "Si 74%, C 26%"}, {"frequency_cm-1": 353, "symmetry": "A1", "area_percent_of_strongest": "<1", "kinetic_energy_and_motion": "Si 74%, C 26%"}, {"frequency_cm-1": 427, "symmetry": "A1", "area_percent_of_strongest": "<1", "kinetic_energy_and_motion": "Si 76%, C 24%"}, {"frequency_cm-1": 427, "symmetry": "A1", "area_percent_of_strongest": "<1", "kinetic_energy_and_motion": "Si 76%, C 24%"}, {"frequency_cm-1": 491, "symmetry": "A1", "area_percent_of_strongest": 2, "kinetic_energy_and_motion": "Si 81%, C 19%"}, {"frequency_cm-1": 494, "symmetry": "A1", "area_percent_of_strongest": "<1", "kinetic_energy_and_motion": "Si 80%, C 20%"}, {"frequency_cm-1": 548, "symmetry": "A1", "area_percent_of_strongest": "<1", "kinetic_energy_and_motion": "Si 86%"}, {"frequency_cm-1": 549, "symmetry": "A1", "area_percent_of_strongest": "<1", "kinetic_energy_and_motion": "Si 86%"}, {"frequency_cm-1": 590, "symmetry": "A1", "area_percent_of_strongest": "<1", "kinetic_energy_and_motion": "Si 93%"}, {"frequency_cm-1": 590, "symmetry": "A1", "area_percent_of_strongest": "<1", "kinetic_energy_and_motion": "Si 93%"}, {"frequency_cm-1": 613, "symmetry": "A1", "area_percent_of_strongest": "<1", "kinetic_energy_and_motion": "Si 99%"}, {"frequency_cm-1": 614, "symmetry": "A1", "area_percent_of_strongest": "<1", "kinetic_energy_and_motion": "Si 99%"}, {"frequency_cm-1": 769, "symmetry": "E", "area_percent_of_strongest": 22, "kinetic_energy_and_motion": "C 74%, Si 26%; stretches Si–C"}, {"frequency_cm-1": 769, "symmetry": "E", "area_percent_of_strongest": "<1", "kinetic_energy_and_motion": "C 74%, Si 26%; stretches Si–C"}, {"frequency_cm-1": 770, "symmetry": "E", "area_percent_of_strongest": 3, "kinetic_energy_and_motion": "C 74%, Si 26%; stretches Si–C"}, {"frequency_cm-1": 770, "symmetry": "E", "area_percent_of_strongest": "<1", "kinetic_energy_and_motion": "C 74%, Si 26%; stretches Si–C"}, {"frequency_cm-1": 772, "symmetry": "E", "area_percent_of_strongest": "<1", "kinetic_energy_and_motion": "C 74%, Si 26%; stretches Si–C"}, {"frequency_cm-1": 772, "symmetry": "E", "area_percent_of_strongest": "<1", "kinetic_energy_and_motion": "C 74%, Si 26%; stretches Si–C"}, {"frequency_cm-1": 779, "symmetry": "E", "area_percent_of_strongest": "<1", "kinetic_energy_and_motion": "C 74%, Si 26%; stretches Si–C"}, {"frequency_cm-1": 781, "symmetry": "E", "area_percent_of_strongest": 1, "kinetic_energy_and_motion": "C 74%, Si 26%; stretches Si–C"}, {"frequency_cm-1": 783, "symmetry": "E", "area_percent_of_strongest": "<1", "kinetic_energy_and_motion": "C 73%, Si 27%; stretches Si–C"}, {"frequency_cm-1": 784, "symmetry": "E", "area_percent_of_strongest": 1, "kinetic_energy_and_motion": "C 73%, Si 27%; stretches Si–C"}, {"frequency_cm-1": 788, "symmetry": "E", "area_percent_of_strongest": "<1", "kinetic_energy_and_motion": "C 72%, Si 28%; stretches Si–C"}, {"frequency_cm-1": 788, "symmetry": "E", "area_percent_of_strongest": 10, "kinetic_energy_and_motion": "C 72%, Si 28%; stretches Si–C"}, {"frequency_cm-1": 790, "symmetry": "A1", "area_percent_of_strongest": 100, "kinetic_energy_and_motion": "C 70%, Si 30%; stretches Si–C"}, {"frequency_cm-1": 792, "symmetry": "E", "area_percent_of_strongest": 75, "kinetic_energy_and_motion": "C 71%, Si 29%; stretches Si–C"}, {"frequency_cm-1": 793, "symmetry": "E", "area_percent_of_strongest": 4, "kinetic_energy_and_motion": "C 72%, Si 28%; stretches Si–C"}, {"frequency_cm-1": 796, "symmetry": "E", "area_percent_of_strongest": "<1", "kinetic_energy_and_motion": "C 71%, Si 29%; stretches Si–C"}, {"frequency_cm-1": 796, "symmetry": "E", "area_percent_of_strongest": 3, "kinetic_energy_and_motion": "C 71%, Si 29%; stretches Si–C"}, {"frequency_cm-1": 799, "symmetry": "E", "area_percent_of_strongest": "<1", "kinetic_energy_and_motion": "C 70%, Si 30%; stretches Si–C"}, {"frequency_cm-1": 799, "symmetry": "E", "area_percent_of_strongest": 4, "kinetic_energy_and_motion": "C 70%, Si 30%; stretches Si–C"}, {"frequency_cm-1": 800, "symmetry": "E", "area_percent_of_strongest": 57, "kinetic_energy_and_motion": "C 70%, Si 30%; stretches Si–C"}, {"frequency_cm-1": 846, "symmetry": "A1", "area_percent_of_strongest": "<1", "kinetic_energy_and_motion": "C 99%; stretches Si–C"}, {"frequency_cm-1": 846, "symmetry": "A1", "area_percent_of_strongest": "<1", "kinetic_energy_and_motion": "C 99%; stretches Si–C"}, {"frequency_cm-1": 859, "symmetry": "A1", "area_percent_of_strongest": "<1", "kinetic_energy_and_motion": "C 93%; stretches Si–C"}, {"frequency_cm-1": 859, "symmetry": "A1", "area_percent_of_strongest": "<1", "kinetic_energy_and_motion": "C 93%; stretches Si–C"}, {"frequency_cm-1": 878, "symmetry": "A1", "area_percent_of_strongest": "<1", "kinetic_energy_and_motion": "C 86%; stretches Si–C"}, {"frequency_cm-1": 879, "symmetry": "A1", "area_percent_of_strongest": "<1", "kinetic_energy_and_motion": "C 86%; stretches Si–C"}, {"frequency_cm-1": 900, "symmetry": "A1", "area_percent_of_strongest": "<1", "kinetic_energy_and_motion": "C 80%, Si 20%; stretches Si–C"}, {"frequency_cm-1": 902, "symmetry": "A1", "area_percent_of_strongest": 1, "kinetic_energy_and_motion": "C 80%, Si 20%; stretches Si–C"}, {"frequency_cm-1": 921, "symmetry": "A1", "area_percent_of_strongest": "<1", "kinetic_energy_and_motion": "C 76%, Si 24%; stretches Si–C"}, {"frequency_cm-1": 922, "symmetry": "A1", "area_percent_of_strongest": "<1", "kinetic_energy_and_motion": "C 76%, Si 24%; stretches Si–C"}, {"frequency_cm-1": 939, "symmetry": "A1", "area_percent_of_strongest": "<1", "kinetic_energy_and_motion": "C 74%, Si 26%; stretches Si–C"}, {"frequency_cm-1": 940, "symmetry": "A1", "area_percent_of_strongest": "<1", "kinetic_energy_and_motion": "C 74%, Si 26%; stretches Si–C"}, {"frequency_cm-1": 952, "symmetry": "A1", "area_percent_of_strongest": "<1", "kinetic_energy_and_motion": "C 72%, Si 28%; stretches Si–C"}, {"frequency_cm-1": 957, "symmetry": "A1", "area_percent_of_strongest": "<1", "kinetic_energy_and_motion": "C 72%, Si 28%; stretches Si–C"}, {"frequency_cm-1": 964, "symmetry": "A1", "area_percent_of_strongest": "<1", "kinetic_energy_and_motion": "C 71%, Si 29%; stretches Si–C"}, {"frequency_cm-1": 965, "symmetry": "A1", "area_percent_of_strongest": "<1", "kinetic_energy_and_motion": "C 71%, Si 29%; stretches Si–C"}, {"frequency_cm-1": 971, "symmetry": "A1", "area_percent_of_strongest": "<1", "kinetic_energy_and_motion": "C 70%, Si 30%; stretches Si–C"}, {"frequency_cm-1": 971, "symmetry": "A1", "area_percent_of_strongest": "<1", "kinetic_energy_and_motion": "C 70%, Si 30%; stretches Si–C"}], "optical_modes_by_where_symmetry_allows_them": {"Raman and infrared": "37A1 + 37E"}, "mean_electronic_permittivity": 6.61}, "measured": ["Measured on SiC (3C, F-43m): electronic permittivity 6.52.", "Measured on SiC (phase not stated): electronic permittivity 6.5.", "Measured on SiC (α): electronic permittivity 6.7 (from n squared)."], "ground_state": {"method": "r²SCAN", "program": "dft", "energy_above_hull_meV_per_atom": 0, "magnetic_order": "none"}, "notes_on_the_results": {"notes": ["The line at 792 cm⁻¹ is 75% as strong as the strongest, so the calculation's error could make them change places.", "A spectrum might not resolve the strongest and the line at 792.1 cm⁻¹. As one line, they would have an efficiency of 85.1 × 10⁻⁹ per cm and steradian, but only vibrations that symmetry makes equal count as one line here.", "In the vibration at 790 cm⁻¹, with the largest move of an atom taken as 0.1 Å, the first-order changes of length include −0.05 to +0.14 Å for Si–C (1.88 to 1.89 Å long).", "Polar modes are given at their transverse frequencies, with only the Raman area that is scattered within about 15 cm⁻¹ of those. Their longitudinal and oblique waves scatter at other frequencies, up to 978 cm⁻¹, and are left out of the lines, the total and the shares."]}, "run_times": {"this_property": ["r²SCAN DFPT Γ-point phonons, permittivity and Born charges with their ground state (38 atoms, 64 k-points, further k-points of its own for the field's response): 4.1 min on 16 vCPUs (Intel Xeon).", "r²SCAN DFPT Raman tensors and χ⁽²⁾ with their ground state (38 atoms, 25 k-points, 675-point k-mesh for the density and further k-points of its own for the field's response): 14 min on 16 vCPUs (Intel Xeon).", "Together these used 4.8 vCPU-hours."]}}